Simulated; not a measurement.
{"formula": "K2VCl6", "space_group": "Immm", "property": "relaxed structure and formation energy", "method": {"name": "r²SCAN+U+rVV10 (U = 1 eV on V)", "program": "dft", "known_error": "On oxides and halides with a U in our tests, it missed measured formation enthalpies by 0.03 eV per atom and volumes by 2% on average. Its competing phases and elements may have used any of our builds. Put on one zero, their energies agreed within 0.13 meV per atom in nine of ten, but about one magnetic run in fifty ended in another state."}, "notes": ["A learned potential took the relaxation's first steps, and DFT finished it. No distortion of lower symmetry was looked for, except any that an order of spins or orbitals brings, so the crystal may be unstable against one.", "The hull is built from a list of measured and predicted phases of these elements, in the same method. Most of those were relaxed by a learned potential and then loosely by DFT, which in a few left the potential's cell as it was.", "The energies of the metals with a U, and of O₂, F₂ and Cl₂, each have a shift that is fitted to measured formation enthalpies.", "A label such as Cl1 counts that element's sites, in the structure's order.", "The formation energy is relative to bcc K, V's fitted energy and Cl₂'s fitted energy.", "In our tests on five chlorides and bromides, the gap in r²SCAN with a U was up to 1.5 eV too narrow.", "r²SCAN+U+rVV10 can choose the wrong magnetic order, or give one to a crystal that really has none.", "A U can give moments to a compound with one d electron that really has none, as it does the metal SrVO₃, and VO₂, whose ions really pair.", "With a U, an order of the d orbitals can distort a crystal far more than it really does."], "caution": "Some of these results are doubtful; see the notes after them.", "structure": {"cell": {"a": 6.715, "b": 6.768, "c": 9.815}, "sites": [["K", "4i", 0, 0, 0.2507], ["V", "2b", 0, 0.5, 0.5], ["Cl", "4j", 0.5, 0, 0.2376], ["Cl", "8n", 0.2587, 0.2416, 0]], "relaxed_in": "r²SCAN+U+rVV10 (U = 1 eV on V)", "before_relaxation": {"source": "a calculated one from the Materials Project", "space_group": "Fm-3m", "cell": {"a": 9.715}, "sites": [["K", "8c", 0.25, 0.25, 0.25], ["V", "4a", 0, 0, 0], ["Cl", "24e", 0.2382, 0, 0]]}}, "values": {"formation_energy_eV_per_atom": -1.753, "energy_above_hull_meV_per_atom": 0, "band_gap_eV": 0.88, "gap_is_direct": true, "least_direct_gap_eV": 0.88, "density_g_per_cm3": 2.55, "volume_Å3_per_atom": 24.78, "magnetic_order": "ferromagnetic", "kind_of_order_is_decided_in_this_method": false, "net_moment_μB_per_formula_unit": 1.0, "dimensions_of_bonding": 3, "is_polar": false, "nearest_neighbours_Å": {"V–Cl": 2.3, "K–Cl": 3.36}, "neighbours": {"K": "12 Cl at 3.36 to 3.43 Å [KCl₁₂ cuboctahedron]", "V": "6 Cl (4 at 2.30 and 2 at 2.33 Å) [VCl₆ octahedron]", "Cl1": "1 V at 2.33 Å and 4 K (2 at 3.36 and 2 at 3.39 Å)", "Cl2": "1 V at 2.30 Å and 4 K (2 at 3.42 and 2 at 3.43 Å)"}, "lowest_mixture_of_other_formulas": [{"formula": "K3VCl6", "space_group": "P2_1/c", "share_of_atoms": 0.635, "formation_energy_eV_per_atom": -1.991, "structure_is_by_analogy": true}, {"formula": "VCl4", "space_group": "P2/m", "share_of_atoms": 0.238, "formation_energy_eV_per_atom": -1.225, "structure_is_by_analogy": true}, {"formula": "KCl3", "space_group": "Pnma", "share_of_atoms": 0.127, "formation_energy_eV_per_atom": -1.197, "structure_is_from": "our own calculations"}], "energy_above_that_mixture_meV_per_atom": -45}, "notes_on_the_results": {"notes": ["The lowest orders that were compared lie within 1 meV per magnetic atom of each other, so in this method the crystal would order only below about 10 K, if at all, unless other pairs of spins couple more strongly.", "The crystal's structure is within 0.1 Å of space group I4/mmm.", "The crystal's relaxation began in space group Fm-3m with 9 atoms in the primitive cell, and didn't keep that symmetry.", "Another structure of this formula, one built by analogy with a form of K₂NbCl₆, in space group P4/mnc, lies 1 meV per atom below the crystal, which counts as a tie, and has nearly the same volume.", "The magnetic order is undecided, since the lowest states are too close to rank with confidence.", "The gap depends on the order: in r²SCAN+U+rVV10 and on the same k-points, another state, with opposed spins and no net moment, has a gap that is 0.29 eV wider.", "Occupations of the d shells' natural orbitals, out of 1 for each spin, with U = 1 eV on V: V, majority 0.99, 0.43, 0.40, 0.21, 0.20 and minority 0.36, 0.35, 0.16, 0.15, 0.11.", "The electrons with a U may settle in several states, and this is the lowest that a search found in this cell. The orbitals with a U have less symmetry than the starting structure, and the atoms were free to follow.", "The band gap is direct, at the zone-boundary point k = (0, 0, 1). Both edges of the gap belong to the majority spin. Here k is in the reciprocal axes of the conventional cell."]}, "run_times": {"relaxation_and_ground_state": ["r²SCAN+U+rVV10 single point (9 atoms, 4×4×4 k-mesh, spin-polarised): 11 s on 4 vCPUs (AMD EPYC).", "r²SCAN+U+rVV10 search for the lowest filling of the orbitals, 3 runs (9 atoms, 16 k-points, spin-polarised, light settings): 7 s to 3.7 min each on 4 vCPUs, summing to 5.0 min.", "r²SCAN+U+rVV10 single point, 11 runs (9 atoms): from 4 s (72 k-points, light settings) to 18 s (48 k-points, spin-polarised) on 4 vCPUs, summing to 87 s.", "r²SCAN+U+rVV10 single point, 5 runs (spin-polarised): from 4 s (18 atoms, 36 k-points, light settings) to 12 s (18 atoms, 64 k-points, light settings) on 16 vCPUs, summing to 43 s.", "r²SCAN+U+rVV10 relaxation, 6 runs (spin-polarised): from 6 s (9 atoms, 6×6×6 k-mesh, 2 steps) to 28 s (9 atoms, 75 k-points, 14 steps) on 16 vCPUs, summing to 91 s.", "r²SCAN+U+rVV10 single point with band energies, 2 runs (9 atoms, 6×6×6 k-mesh, spin-polarised): 9 s (bands at 4 k-points) and 14 s (bands at 95 k-points) on 16 vCPUs (Intel Xeon).", "Together these used 68 vCPU-minutes."]}}